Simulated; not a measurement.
{"formula": "Eu2Mn5Al12", "space_group": "R-3m", "property": "plasma frequency and Fermi velocity", "method": {"name": "r²SCAN", "program": "The DFT code and BoltzTraP2 26.3.1", "known_error": "In our tests on 28 metals, its plasma frequencies missed the measured ones by 13% in the median and were mostly too high, most of all in the magnets Fe and FeSn, at 1.7 and 2.6 times the measured."}, "notes": ["BoltzTraP2 interpolated the bands from 552 irreducible k-points. The sums over the Fermi surface are at 300 K, without spin–orbit coupling. The plasma frequency is Drude's, unscreened. All electrons are taken to have one mean free path λ, which isn't calculated. Correlations that make electrons heavier are left out.", "These are the figures of the magnetic order that is given, and can change much with that order.", "The remaining notes are on the crystal's structure and ground state.", "r²SCAN puts Eu's filled 4f levels too high, which narrows the gap of a compound of divalent Eu or closes it, and its volume can be 5% too small.", "r²SCAN can give a metal moments that are too large, or that the real one lacks, and can choose the wrong order."], "caution": "The crystal's structure or ground state is in some doubt; see the notes after the results.", "values": {"plasma_frequency_eV": 1.89, "rms_fermi_velocity_1e5_m_per_s": 2.23, "resistivity_times_mean_free_path_1e-16_ohm_m2": 35.0, "lowest_plasma_frequency_eV": 1.81, "highest_plasma_frequency_eV": 2.05, "resistivity_times_mean_free_path_along_best_axis_1e-16_ohm_m2": 33.7, "resistivity_times_mean_free_path_along_worst_axis_1e-16_ohm_m2": 35.7, "spin_polarisation_of_current_percent": 19}, "structure": {"cell": {"a": 9.122, "c": 13.348}, "sites": [["Eu", "6c", 0, 0, 0.3459], ["Mn", "6c", 0, 0, 0.0989], ["Mn", "9d", 0.5, 0, 0.5], ["Al", "18f", 0.285, 0, 0], ["Al", "18h", 0.1574, 0.8426, 0.1827]], "relaxed_in": "r²SCAN", "starting_structure": "a calculated one from the Materials Project"}, "ground_state": {"method": "r²SCAN", "program": "dft", "energy_above_hull_meV_per_atom": 19, "magnetic_order": "ferrimagnetic", "kind_of_order_is_decided_in_this_method": false}, "notes_on_the_results": {"notes": ["The plasma frequency is 1.81 eV in the ab plane and 2.05 along c, with a root mean square of 1.89.", "The resistivity times λ is 35.7 × 10⁻¹⁶ Ω m² in the ab plane and 33.7 along c, with a harmonic mean of 35.0.", "The mean plasma frequency is 1.46 eV for the majority spin and 1.20 eV for the minority spin, which add in squares. In these sums the two spins have 0.14 and 0.33 states per eV and atom, with root-mean-square velocities of 3.14 and 1.69 × 10⁵ m/s. With one relaxation time, the current's spin polarisation is 19%, in favour of the majority spin.", "The remaining notes are on the crystal's structure and ground state.", "The magnetic order is undecided, since the lowest states are too close to rank with confidence.", "In its magnetic order, a distortion shifts atoms by up to 0.08 Å, which is averaged out in the structure that is given."]}, "run_times": {"this_property": ["r²SCAN single point with band energies, 8 runs (19 atoms, 400 k-points, spin-polarised): from 51 s (bands at 35 k-points) to 3.0 min (bands at 320 k-points) on 16 vCPUs (AMD EPYC), summing to 16 min.", "BoltzTraP2, band interpolation and Boltzmann transport, 4 runs (19 atoms, 25 bands): from 4 s (85 irreducible k-points) to 6 s (552 irreducible k-points) on 4 vCPUs (AMD EPYC), summing to 19 s.", "Together these used 4.3 vCPU-hours."]}}